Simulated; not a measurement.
{"formula": "Li3Y2ScTe6", "space_group": "C2/m", "property": "Bader charges", "method": {"name": "r²SCAN+rVV10, with Bader's analysis of the density", "program": "our DFT code", "known_error": "In our tests on over 100 crystals, our DFT code's and VASP's mean charges of an element differed by 0.01 e in the median, and by about 0.3 e at most, in perchlorates, where our DFT code's match a calculation with all the electrons."}, "notes": ["A Bader charge is not an oxidation state: in a salt it's usually smaller, and in an alloy it also counts how the atoms share the space.", "Our own script averages the atoms' charges, and gives any maximum of the density on a bond between two like atoms of a non-metal or metalloid to those atoms.", "The values leave out spin–orbit coupling.", "The remaining notes are on the crystal's structure and ground state.", "Without spin–orbit coupling, a narrow gap in r²SCAN+rVV10 of a compound of Sb, Te, Hg or Tl can be too wide as well as too narrow.", "With spin–orbit coupling a gap in r²SCAN+rVV10 is usually too narrow, so it needn't be nearer the real one than the gap without."], "structure": {"cell": {"a": 7.392, "b": 12.804, "c": 7.407, "beta": 109.41}, "sites": [["Li", "2a", 0, 0, 0], ["Li", "4g", 0, 0.3319, 0], ["Y", "4h", 0, 0.1665, 0.5], ["Sc", "2d", 0, 0.5, 0.5], ["Te", "4i", 0.2618, 0, 0.7502], ["Te", "8j", 0.2448, 0.339, 0.7517]], "relaxed_in": "r²SCAN+rVV10", "starting_structure": "a calculated one from the Alexandria database"}, "values": {"mean_charges_e": {"Li": 0.9, "Y": 1.86, "Sc": 1.72, "Te": -1.36}, "mean_basin_volumes_Å3": {"Li": 4.2, "Y": 16.1, "Sc": 12.0, "Te": 45.6}}, "ground_state": {"method": "r²SCAN+rVV10", "program": "our DFT code", "energy_above_hull_meV_per_atom": 10, "magnetic_order": "none"}, "run_times": {"this_property": ["Our DFT code, r²SCAN+rVV10 single point with Bader charges (12 atoms, 5×5×5 k-mesh): 7 s on 16 vCPUs (AMD EPYC)."]}}